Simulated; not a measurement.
{"formula": "Sm2SCl4", "space_group": "C2/c", "property": "quasiparticle band gap", "method": {"name": "G₀W₀ from r²SCAN, without phonons or spin–orbit coupling", "program": "our DFT code", "known_error": "In our tests on five crystals with 4f electrons in the core, to which it gave 4 to 7 eV, G₀W₀ from r²SCAN lay 0.4 to 2.2 eV above the measured gap, mostly an edge of absorption, which real 4f levels can lower."}, "notes": ["The 4f electrons of Sm are held in the core, so this is the gap between the other bands, and any 4f level inside it is missed. There is no harder PAW file with that core, so every run has the usual one for Sm.", "Excitons absorb light below this gap: by some tens of meV in a covalent semiconductor, by up to several tenths of an eV in an oxide, and by 1 to 4 eV where molecular ions or separate groups, such as NO₂⁻ or VO₄³⁻, hold them.", "Our DFT code gives the quasiparticle levels, and our own scripts extrapolate them in plane waves and k-points and interpolate them onto a denser mesh of k-points.", "Coordinates of k are in the reciprocal axes of the conventional cell.", "The remaining notes are on the crystal's structure and ground state.", "Sm is calculated as trivalent, with its 4f electrons held in the core, so their moment and levels are left out. Its PAW file is pslibrary's, regenerated with an added f projector that was set by agreement with VASP.", "Sm's empty 4f level may really lie below the conduction band, and narrow the gap."], "values": {"band_gap_eV": 5.6, "gap_type": "indirect, but nearly direct", "valence_top_at": "near k = (0, 0.44, 0)", "conduction_bottom_at": "near k = (0.67, 0, 0.25)", "least_direct_gap_eV": 5.65, "least_direct_gap_at": "zone-boundary point k = (0.5, 0.5, 0)", "numerical_error_eV": 0.06, "quasiparticle_weight_at_valence_top": 0.78, "quasiparticle_weight_at_conduction_bottom": 0.82, "gap_between_the_same_states_in_r²SCAN_eV": 3.92, "gap_between_the_same_states_with_bare_exchange_eV": 11.7}, "structure": {"cell": {"a": 15.259, "b": 6.429, "c": 7.032, "beta": 98.06}, "sites": [["Sm", "8f", 0.1073, 0.2072, 0.0778], ["S", "4e", 0, 0.9347, 0.25], ["Cl", "8f", 0.0885, 0.3952, 0.4245], ["Cl", "8f", 0.2202, 0.0804, 0.8198]], "relaxed_in": "r²SCAN", "starting_structure": "a measured one from the Crystallography Open Database"}, "ground_state": {"method": "r²SCAN", "program": "our DFT code", "energy_above_hull_meV_per_atom": 2, "band_gap_eV": 3.91, "magnetic_order_without_4f_moments": "none"}, "notes_on_the_results": {"notes": ["Other k-points, in another valley or along a flat band, lie so near an edge in energy that whether the gap is direct is too close to tell. Taken at face value, the valence band is 0.04 eV lower at Γ than at a point near k = (0, 0.44, 0), and the conduction band is 0.03 eV higher at the zone-boundary point k = (0.5, 0.5, 0) than at a point near k = (0.67, 0, 0.25).", "On 18 k-points, with the screening and the empty bands cut off at 100 eV, G₀W₀'s gap is an unconverged 5.46 eV. Extrapolating the mesh, from 10 and 18 points, changes that by 0.00 eV. Extrapolating the basis, by runs with harder PAW files and cutoffs of up to 260 eV on a coarser mesh, and by a remainder that is fitted to higher cutoffs in small cells, changes it by +0.14 eV. An edge lies between the mesh's points, where the correction is interpolated. The numerical error is about ±0.06 eV, mostly from the basis."]}, "run_times": {"this_property": ["Our DFT code, G₀W₀@r²SCAN quasiparticle energies with their ground state, 3 runs (14 atoms): from 61 s (6 k-points, 832 bands, 100 eV screening cutoff) to 2.7 min (10 k-points, 832 bands, 100 eV screening cutoff) on 4 vCPUs (Intel Xeon), summing to 5.7 min.", "Our DFT code, G₀W₀@r²SCAN quasiparticle energies with their ground state, 2 runs (14 atoms): 34 s (18 k-points, 832 bands, 100 eV screening cutoff) and 76 s (6 k-points, 1,700 bands, 165 eV screening cutoff) on 16 vCPUs (Intel Xeon).", "Our DFT code, G₀W₀@r²SCAN quasiparticle energies with their ground state (14 atoms, 6 k-points, 3,308 bands, 260 eV screening cutoff): 3.6 min on 60 vCPUs (Intel Xeon).", "Our DFT code, r²SCAN single point with band energies (14 atoms, 30 k-points, bands at 10 k-points): 15 s on 4 vCPUs (Intel Xeon).", "Together these used 4.5 vCPU-hours."]}}